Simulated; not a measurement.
{"formula": "CsKSnTeSe2", "space_group": "P-1", "property": "Bader charges", "method": {"name": "r²SCAN+rVV10, with Bader's analysis of the density", "program": "our DFT code", "known_error": "In our tests on over 100 crystals, our DFT code's and VASP's mean charges of an element differed by 0.01 e in the median, and by about 0.3 e at most, in perchlorates, where our DFT code's match a calculation with all the electrons."}, "notes": ["A Bader charge is not an oxidation state: in a salt it's usually smaller, and in an alloy it also counts how the atoms share the space.", "Our own script averages the atoms' charges, and gives any maximum of the density on a bond between two like atoms of a non-metal or metalloid to those atoms.", "The values leave out spin–orbit coupling.", "The remaining notes are on the crystal's structure and ground state.", "The gap in r²SCAN+rVV10 is typically 20 to 30% too narrow, by our tests."], "values": {"mean_charges_e": {"Cs": 0.8, "K": 0.82, "Sn": 1.06, "Te": -0.67, "Se": -1.0}, "mean_basin_volumes_Å3": {"Cs": 40.2, "K": 23.3, "Sn": 23.2, "Te": 49.0, "Se": 46.4}}, "structure": {"cell": {"a": 7.477, "b": 7.945, "c": 8.833, "alpha": 75.86, "beta": 74.23, "gamma": 66.93}, "sites": [["Cs", "2i", 0.1483, 0.4889, 0.1927], ["K", "2i", 0.4396, 0.7856, 0.3912], ["Sn", "2i", 0.1502, 0.9261, 0.7943], ["Te", "2i", 0.2411, 0.0287, 0.045], ["Se", "2i", 0.1598, 0.1618, 0.5526], ["Se", "2i", 0.3397, 0.5963, 0.7663]], "relaxed_in": "r²SCAN+rVV10", "starting_structure": "a calculated one from the Open Quantum Materials Database"}, "ground_state": {"method": "r²SCAN+rVV10", "program": "our DFT code", "energy_above_hull_meV_per_atom": 20, "magnetic_order": "none"}, "run_times": {"this_property": ["Our DFT code, r²SCAN+rVV10 single point with Bader charges (12 atoms, 100 k-points): 27 s on 16 vCPUs (Intel Xeon)."]}}